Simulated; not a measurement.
{"formula": "Cr4Se3S3", "space_group": "R3", "property": "relaxed structure and formation energy", "method": {"name": "r²SCAN", "program": "dft", "known_error": "On compounds other than oxides and halides in our tests, it missed measured formation enthalpies by 0.06 eV per atom and volumes by 1.6% on average. Its competing phases and elements may have used any of our builds. Put on one zero, their energies agreed within 0.13 meV per atom in nine of ten, but about one magnetic run in fifty ended in another state."}, "notes": ["A learned potential took the relaxation's first steps, and DFT finished it. No distortion of lower symmetry was looked for, except any that an order of spins or orbitals brings, so the crystal may be unstable against one.", "The hull is built from a list of measured and predicted phases of these elements, in the same method. Most of those were relaxed by a learned potential and then loosely by DFT, which in a few left the potential's cell as it was.", "In our tests the cohesive energies of 22 transition metals missed by 0.4 eV per atom on average, and a compound carries its elements' errors in proportion.", "A label such as Cr1 counts that element's sites, in the structure's order.", "Our list of phases has no other structure of this formula, so none was compared.", "The relaxed crystal is itself among the listed phases, one from the Materials Project.", "Its gap is called direct or indirect in the zone of the magnetic cell, which is twice as large as the crystal's primitive cell and folds its bands.", "r²SCAN can choose the wrong magnetic order, or give one to a crystal that really has none."], "caution": "Some of these results are doubtful; see the notes after them.", "structure": {"cell": {"a": 6.117, "c": 17.286}, "sites": [["Cr", "3a", 0, 0, -0.0104], ["Cr", "3a", 0, 0, 0.1542], ["Cr", "3a", 0, 0, 0.3385], ["Cr", "3a", 0, 0, 0.6667], ["Se", "9b", 0.0042, 0.6576, 0.9127], ["S", "9b", 0.0166, 0.345, 0.7394]], "relaxed_in": "r²SCAN", "before_relaxation": {"source": "a calculated one from the Materials Project", "space_group": "R3", "cell": {"a": 6.146, "c": 16.672}, "sites": [["Cr", "3a", 0, 0, 0], ["Cr", "3a", 0, 0, 0.1548], ["Cr", "3a", 0, 0, 0.3391], ["Cr", "3a", 0, 0, 0.6697], ["Se", "9b", 0, 0.6622, 0.9143], ["S", "9b", 0.0148, 0.3439, 0.7436]]}}, "values": {"formation_energy_eV_per_atom": -0.928, "energy_above_hull_meV_per_atom": 11, "cohesive_energy_eV_per_atom": 3.97, "band_gap_eV": 0.76, "gap_is_direct": true, "least_direct_gap_eV": 0.76, "density_g_per_cm3": 4.81, "volume_Å3_per_atom": 18.67, "magnetic_order": "antiferromagnetic", "kind_of_order_is_decided_in_this_method": true, "net_moment_μB_per_formula_unit": 0.0, "dimensions_of_bonding": 3, "is_polar": true, "nearest_neighbours_Å": {"Cr–S": 2.41, "Cr–Se": 2.49}, "neighbours": {"Cr1": "3 S at 2.43 Å, 3 Se at 2.49 Å and 1 Cr at 2.84 Å [CrS₃Se₃ octahedron]", "Cr2": "3 S at 2.41 Å, 3 Se at 2.54 Å and 1 Cr at 2.84 Å [CrS₃Se₃ octahedron, angles 85 to 93°]", "Cr3": "3 S at 2.41 Å and 3 Se at 2.55 Å [CrS₃Se₃ octahedron, angles 85 to 98°]", "Cr4": "3 S at 2.42 Å and 3 Se at 2.53 Å [CrS₃Se₃ octahedron, angles 88 to 95°]", "Se": "4 Cr at 2.49 to 2.55 Å", "S": "4 Cr (2 at 2.41, 1 at 2.42 and 1 at 2.43 Å)"}, "lowest_mixture_of_other_formulas": [{"formula": "Cr2S3", "space_group": "R-3", "share_of_atoms": 0.5, "formation_energy_eV_per_atom": -1.044, "structure_is_from": "the Materials Project"}, {"formula": "Cr2Se3", "space_group": "R-3", "share_of_atoms": 0.5, "formation_energy_eV_per_atom": -0.834, "structure_is_from": "the Materials Project"}], "energy_above_that_mixture_meV_per_atom": 11}, "notes_on_the_results": {"notes": ["Through their 3 Se and 3 S, Cr1 and Cr3 each share a face with 1 Cr, edges with 6 Cr, and corners with 3 Cr (Cr–Se/S–Cr 130 to 131°). Through its 3 Se and 3 S, Cr2 shares faces with 2 Cr, and corners with 12 Cr (Cr–S/Se–Cr 130 to 136°). Through its 3 Se and 3 S, Cr4 shares edges with 6 Cr, and corners with 6 Cr (Cr–S/Se–Cr 133 to 136°).", "The formation energy is relative to antiferromagnetic bcc Cr, trigonal Se and orthorhombic S₈.", "Against the structure on which the magnetic orders were first compared, the lowest one's relaxation shifts atoms by up to 0.06 Å.", "Without a U, the gap in r²SCAN of a compound with moments on an open d shell can be several times too narrow."]}, "run_times": {"relaxation_and_ground_state": ["r²SCAN single point, 12 runs (10 atoms): from 9 s (100 k-points, light settings) to 37 s (6×6×6 k-mesh, spin-polarised) on 4 vCPUs (AMD EPYC), summing to 3.3 min.", "r²SCAN single point, 30 runs (spin-polarised): from 7 s (20 atoms, 50 k-points, light settings) to 43 s (20 atoms, 108 k-points) on 16 vCPUs, summing to 9.0 min.", "r²SCAN relaxation, 7 runs (spin-polarised): from 15 s (20 atoms, 50 k-points, 5 steps) to 59 s (20 atoms, 60 k-points, 6 steps) on 16 vCPUs (AMD EPYC), summing to 3.6 min.", "r²SCAN single point with band energies, 2 runs (20 atoms, 108 k-points, spin-polarised): 14 s (bands at 3 k-points) and 54 s (bands at 68 k-points) on 16 vCPUs (AMD EPYC).", "Together these used 3.9 vCPU-hours."]}}